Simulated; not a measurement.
{"fragment": "MoO2Br2", "formula": "MoO2Br2", "covered_by": "CH3*, 8 in the cell, or 7.2 a nm²", "face": "Mo(321)", "about": "Part of a network of reactions for the thermal atomic layer deposition of Mo on itself. The slab was cut from the crystal at rev-vdW-DF2's lattice (a = 3.149 Å), and is 8.2 Å thick, with its lowest 45% of atoms held. It has narrow (110) terraces, between close-packed steps. In rev-vdW-DF2's tests of this slab with Cl, CO and an adatom, a finer k-mesh than the energies' moved an energy of adsorption by up to 0.02 eV (0.9%), a wider cell (where the site was the same) by 0.010 eV (0.5%), and more held layers by 0.007 eV (0.4%), where the percentages are of those energies' mean size.", "method": "Plane-wave PAW DFT in our DFT code. rev-vdW-DF2 made the structures and vibrations, from starts that learned potentials proposed, and r²SCAN+rVV10, optB88-vdW and RPBE are single points on those structures. optB88-vdW is close kin to rev-vdW-DF2, so their agreement shows little. RPBE has no dispersion, so it binds large fragments too weakly, to the slab and to each other. A star marks what is adsorbed. Energies are electronic, with no zero-point energy unless they say so. PET-MAD ran with D3 dispersion. The slab is Mo66, with its lowest 30 atoms held, in a cell of 1.11 nm² by 25 Å, with a dipole correction. Its k-mesh is 2×2 shifted for structures and 3×3 for energies, which are extrapolated from a Gaussian smearing of 0.2 eV. Each energy had a search for lower electronic states. rev-vdW-DF2's also tested for a magnet, and the other methods have spin only where it found one. In a bond or a structure the slab's atoms are marked (s) and the layer's (l), and z is from the slab's highest atom under the layer alone. Atoms count as bonded within 1.22 times the sum of their covalent radii plus 0.1 Å, and hollows of different stacking aren't told apart. Wavenumbers are with the slab held still, so by the reduced mass the stretch of a bond to one of its atoms is too low, by up to about half where that atom is much the lighter. The layer is held still too, so the stretch of a heavy atom's bond to one of its light atoms can be several times too low. The layer's copies are spectators, and whatever the equation names is added to them. Every structure has that same count, which stay whole on the slab but are arranged anew, and its energy is taken against the layer alone, as its own search arranged it, which needn't be the lowest way. What is added can squeeze the spectators into the rest of a small cell, which can cost more than on a wide face at this coverage. Only a metal atom that is added, bare or in a complex, may bond to spectators, and not if one of its ligands is their like. Any other bond to one counts as another species, and so as another step. Whether such a layer would form, or last at a process's temperature, isn't tested here.", "the_layer_alone_in_rev-vdW-DF2": {"copies_by_their_bonds": {"C to 2 Mo": 6, "C to 3 Mo": 2}}, "known_errors": ["Against 9 binding energies of H, O and small molecules on Ru, Rh and Ir, derived from measurements, the mean absolute error was 0.33 eV (29% of the mean size) in rev-vdW-DF2, 0.49 (43%) in r²SCAN+rVV10, 0.33 (29%) in optB88-vdW and 0.29 (25%) in RPBE. In rev-vdW-DF2, all of them were too strong. RPBE's error is mostly that of NH₃ and two alkanes, which it binds too weakly or not at all. In rev-vdW-DF2, 7 differences between them of over 0.2 eV (0.61 on average) were 25% off, and 100% had the right sign. So rev-vdW-DF2 missed our pass mark (0.2 eV and 25%, with differences under 50% off and 85% right in sign). Trends between faces are barely tested. No measured case had a halogen, a precursor or a large ligand, or was on Mo or a compound.", "In all 26 whole reactions that were checked against tabulated enthalpies (of metal halides, carbonyls and RuO₄), all four methods put the way from the gaseous precursor to the film too far uphill, by a mean 1.6 to 1.9 eV a molecule (47% to 57% of the mean size). Their spread doesn't show this error, and how it's shared among the steps is unknown.", "That check is of clean faces. Among spectators only two values were checked, water's binding among O on Ru and CO's barrier to burning among O on Rh (with 0.44 of a layer, against the measured 0.5), and the mean absolute error was 0.18 eV (20% of the mean size) in rev-vdW-DF2, 0.33 (37%) in r²SCAN+rVV10, 0.18 (21%) in optB88-vdW and 0.27 (30%) in RPBE. These are too few for a pass.", "A lower arrangement may exist. A fragment that is no step's reactant has seldom had such a start.", "Of 161 random states and tops on covered faces, a search twice as long from another seed found one lower by over 0.1 eV for 29 (18%), by 1.12 eV at most, and only a higher one for 25. It found one for 1 of the 2 that had none.", "In 14 random cases with no spin in the narrower cells, VASP's r²SCAN+rVV10 gave the saddles' heights over their two ends within 0.008 eV of this program's on average (1.0% of their mean size), and 0.04 eV at worst."], "search": "The learned potential PET-MAD relaxed 56 starts, and then 48 changes to the lowest. The starts brought the free molecule down onto the layer or into a hole in it, or took its poses from the clean face, so a lower form may lie behind a barrier. Some were set aside, as it broke up (1 start). Another learned potential relaxed the lowest again. DFT relaxed 5 of the proposed structures.", "reaction": "MoO2Br2(g) → MoO2Br2*", "its_energy_eV": {"covered": {"rev-vdW-DF2": -3.63, "r²SCAN+rVV10": -4.2, "optB88-vdW": -3.49, "RPBE": -0.74, "range": "3.46 eV, 115% of their mean size (0.71 eV without RPBE)", "signs": "agree"}, "clean": {"rev-vdW-DF2": -6.47, "r²SCAN+rVV10": -7.16, "optB88-vdW": -6.38, "RPBE": -4.41}}, "rise_from_the_clean_face_eV": {"rev-vdW-DF2": 2.83, "r²SCAN+rVV10": 2.96, "optB88-vdW": 2.89, "RPBE": 3.68, "range": "0.85 eV, 28% of their mean size (0.13 eV without RPBE)", "signs": "agree"}, "entrance": "PET-MAD pressed the molecule through the layer onto the slab and lifted it off in several ways, and DFT relaxed only the highest point of the lowest one or two, with the height of its centre held and springs that keep its bonds from stretching far, which can raise it. A point whose layer then moved by over 0.8 Å is passed over, so the easiest way in may be lower. It lay 4.8 Å from the slab, and at -0.43 eV against the free molecule in rev-vdW-DF2. So no clear barrier over the gas was seen, but the potential may hide one further in.", "in_rev-vdW-DF2": {"bonded": "Mo to 5 Mo; Br to 2 Mo; O to 2 Mo; O to 3 Mo", "bonded_on_the_clean_face": "Mo to 6 Mo; Br to 3 Mo; Br to 1 Mo; O to 2 Mo (×2)", "bonds_to_the_slab_Å": {"Mo1–Mo(s)": [2.52, 2.55, 2.74, 3.03, 3.46], "Br3–Mo(s)": [2.69, 2.75], "O4–Mo(s)": [2.02, 2.09], "O5–Mo(s)": [2.06, 2.07, 2.3]}, "own_bonds_Å": {"Mo1–Br2": 2.57, "Mo1–Br3": 2.71, "Mo1–O4": 2.04, "Mo1–O5": 2.03}, "bader_charge_e": -2.17, "bader_charges_e": {"Mo1": 1.03, "Br2": -0.55, "Br3": -0.45, "O4": -1.07, "O5": -1.13}, "work_function_eV": {"the_layer_alone": 3.82, "with_it": 4.55}, "wavenumbers_cm-1": "42 74 81 110 132 137 158 194 227 247 352 453 465 518 569", "to_the_nearest_spectators_Å": ["O5–H(l) 2.11", "O4–H(l) 2.18", "O4–H(l) 2.29"], "structure_Å": "Mo1 0.00 0.00 0.71; Br2 1.36 0.33 2.87; Br3 -2.30 0.22 2.13; O4 -0.37 -1.91 1.32; O5 -0.47 1.90 0.20; Mo(s) 0.31 -0.74 -1.68; Mo(s) -1.73 1.07 -1.53; Mo(s) 1.27 1.81 -0.91; Mo(s) 0.23 -3.39 0.07; Mo(s) -1.94 -1.50 0.02; Mo(s) -3.95 0.44 0.02; Mo(s) -0.76 3.69 -0.80; H(l) -1.84 3.20 1.15; H(l) -1.03 -3.85 2.06; H(l) 1.54 -2.87 2.17"}, "doubts": ["Some of these results are doubtful; see the notes after them."], "notes_on_the_results": {"doubts": ["In rev-vdW-DF2 1 of 5 starts of MoO2Br2* on the clean face didn't stay as they were. The lowest of those became MoO2Br* + Br*, 0.12 eV below the given state, which may be short-lived.", "On PET-MAD 83 of 112 starts of MoO2Br2* on the clean face broke up, so it may split as it lands. Its state is only the lowest that stayed whole."]}, "run_times": ["a search for a fragment's layers with the learned potential PET-MAD (138 atoms): 4,027 s on 16 vCPUs (AMD EPYC).", "anneals by molecular dynamics, and relaxations with a learned potential, and not DFT (98 atoms): 57 s on one shared H100.", "relaxations with a learned potential, and not DFT, 2 runs (98 to 103 atoms): 2 to 3 s each on one shared H100.", "rev-vdW-DF2 relaxation of a slab in our DFT code, 10 runs (98 to 103 atoms): 101 to 693 s each on 16 vCPUs (AMD EPYC, Intel Xeon).", "rev-vdW-DF2 single point on a slab in our DFT code, with a search for lower electronic states, 5 runs (98 to 103 atoms): 35 to 537 s each on 16 vCPUs (AMD EPYC).", "a search for a fragment's poses with the learned potential PET-MAD (71 atoms): 907 s on 16 vCPUs (Intel Xeon).", "a search for a fragment's poses among spectators with the learned potential PET-MAD (103 atoms): 1,119 s on 16 vCPUs (AMD EPYC).", "r²SCAN+rVV10 single point on a slab in our DFT code, with a search for lower electronic states, 3 runs (98 to 103 atoms): 206 to 263 s each on 16 vCPUs (AMD EPYC, Intel Xeon).", "optB88-vdW single point on a slab in our DFT code, with a search for lower electronic states, 3 runs (98 to 103 atoms): 80 to 98 s each on 16 vCPUs (AMD EPYC).", "RPBE single point on a slab in our DFT code, with a search for lower electronic states, 3 runs (98 to 103 atoms): 47 to 108 s each on 16 vCPUs (AMD EPYC).", "rev-vdW-DF2 force constants of an adsorbate by finite differences in our DFT code (103 atoms): 409 s on 16 vCPUs (AMD EPYC).", "rev-vdW-DF2 relaxation with a molecule's height held in our DFT code, with the learned potential PET-MAD choosing the steps, 2 runs (103 atoms): 348 to 442 s each on 16 vCPUs (AMD EPYC).", "rev-vdW-DF2 single point on a slab in our DFT code, with a search for lower electronic states (103 atoms): 674 s on 32 vCPUs (Intel Xeon).", "r²SCAN+rVV10 single point on a slab in our DFT code, with a search for lower electronic states (103 atoms): 5,674 s on 32 vCPUs (Intel Xeon).", "optB88-vdW single point on a slab in our DFT code, with a search for lower electronic states (103 atoms): 281 s on 32 vCPUs (AMD EPYC).", "RPBE single point on a slab in our DFT code, with a search for lower electronic states (103 atoms): 465 s on 32 vCPUs (Intel Xeon)."]}